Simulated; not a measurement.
{"formula": "Sr3Ru2O7", "space_group": "Ccce", "property": "relaxed structure and formation energy", "method": {"name": "r²SCAN", "program": "dft", "known_error": "On oxides and halides in our tests, it missed measured formation enthalpies by 0.07 eV per atom and volumes by 1% on average. Its competing phases and elements may have used any of our builds. Put on one zero, their energies agreed within 0.13 meV per atom in nine of ten, but about one magnetic run in fifty ended in another state."}, "notes": ["A learned potential took the relaxation's first steps, and DFT finished it. No distortion of lower symmetry was looked for, except any that an order of spins or orbitals brings, so the crystal may be unstable against one.", "The hull is built from a list of measured and predicted phases of these elements, in the same method. Most of those were relaxed by a learned potential and then loosely by DFT, which in a few left the potential's cell as it was.", "In our tests the cohesive energies of 22 transition metals missed by 0.4 eV per atom on average, and a compound carries its elements' errors in proportion.", "The states at the Fermi level are averaged over about 0.1 eV.", "A label such as Sr1 counts that element's sites, in the structure's order.", "The formation energy is relative to fcc Sr (ferromagnetic in r²SCAN, unlike the real metal; the moments lower that metal by about 8 meV per Sr atom), hcp Ru and O₂ molecules.", "Without a U, r²SCAN can turn an insulating oxide or halide with moments into a metal.", "The calculation leaves out spin–orbit coupling, which is strong on Ru, and can change or remove the moments, and with them the order and any gap.", "r²SCAN can give a metal moments that are too large, or that the real one lacks, and can choose the wrong order."], "caution": "Some of these results are doubtful; see the notes after them.", "structure": {"origin_choice": 2, "cell": {"a": 5.531, "b": 20.583, "c": 5.532}, "sites": [["Sr", "4a", 0, 0.25, 0.25], ["Sr", "8f", 0, 0.0644, 0.25], ["Ru", "8f", 0, 0.6531, 0.25], ["O", "4b", 0, 0.25, 0.75], ["O", "8f", 0, 0.5555, 0.25], ["O", "16i", 0.2144, 0.154, 0.0358]], "relaxed_in": "r²SCAN", "before_relaxation": {"source": "a calculated one from the Materials Project", "space_group": "Ccce", "origin_choice": 2, "cell": {"a": 5.519, "b": 20.714, "c": 5.519}, "sites": [["Sr", "4a", 0, 0.25, 0.25], ["Sr", "8f", 0, 0.0639, 0.25], ["Ru", "8f", 0, 0.6529, 0.25], ["O", "4b", 0, 0.25, 0.75], ["O", "8f", 0, 0.5554, 0.25], ["O", "16i", 0.2131, 0.1538, 0.037]]}}, "values": {"formation_energy_eV_per_atom": -2.233, "energy_above_hull_meV_per_atom": 0, "cohesive_energy_eV_per_atom": 5.39, "band_gap_eV": 0.0, "states_at_fermi_level_per_eV_per_atom": 0.24, "unenhanced_sommerfeld_coefficient_mJ_per_K2_per_mol_of_atoms": 0.57, "density_g_per_cm3": 6.09, "volume_Å3_per_atom": 13.12, "magnetic_order": "ferromagnetic", "kind_of_order_is_decided_in_this_method": false, "net_moment_μB_per_formula_unit": 4.0, "dimensions_of_bonding": 3, "is_polar": false, "nearest_neighbours_Å": {"Ru–O": 1.98, "Sr–O": 2.47}, "neighbours": {"Sr1": "12 O (4 at 2.59, 4 at 2.77 and 4 at 2.98 Å) [SrO₁₂ cuboctahedron]", "Sr2": "9 O at 2.47 to 2.90 Å", "Ru": "6 O (4 at 1.98, 1 at 2.00 and 1 at 2.01 Å) [RuO₆ octahedron]", "O1": "2 Ru at 2.00 Å (180° apart) and 4 Sr at 2.77 Å", "O2": "1 Ru at 2.01 Å and 5 Sr (1 at 2.47 and 4 at 2.77 Å)", "O3": "2 Ru at 1.98 Å (164° apart) and 4 Sr at 2.49 to 2.98 Å"}, "shortest_distances_of_other_pairs_Å": {"Sr–Ru": 3.31, "Sr–Sr": 3.82, "Ru–Ru": 3.91}, "lowest_mixture_of_other_formulas": [{"formula": "Sr4Ru3O10", "space_group": "Cmce", "share_of_atoms": 0.708, "formation_energy_eV_per_atom": -2.18, "structure_is_from": "the Materials Project"}, {"formula": "Sr2RuO4", "space_group": "Cmce", "share_of_atoms": 0.292, "formation_energy_eV_per_atom": -2.356, "structure_is_by_analogy": true}], "energy_above_that_mixture_meV_per_atom": -1}, "measured": ["Measurements find no magnetic order (quoted by Mercure, arXiv:1001.3980, 2010).", "The measured Sommerfeld coefficient is 220 mJ/K² per mole of formula units, by heat capacity (quoted by Rost et al., arXiv:1108.3554, 2011).", "The measured binding energy of the core level of its Ru atoms is 280.76 eV, for the 3d5/2 line, counted from the Fermi level, at its screened peak, at 300 K, by x-ray photoemission, on a single crystal (Guo et al., arXiv:1003.5935, 2010).", "Measured: Sommerfeld coefficient 18.3 mJ/(K²·mol of atoms) (zero field, specific heat).", "Measured: Sommerfeld coefficient 18.3 mJ/(K²·mol of atoms) (zero magnetic field, low-temperature C/T).", "Measured on Sr3Ru2O7 (I4/mmm): volume 12.96 Å³/atom (diffraction)."], "notes_on_the_results": {"notes": ["Through its 12 O, Sr1 shares faces with 6 Sr and 8 Ru, and corners with 12 Sr. Through its 9 O, Sr2 shares faces with 5 Sr and 4 Ru, edges with 4 Sr, and corners with 8 Sr and 1 Ru. Through its 6 O, Ru shares faces with 8 Sr, and corners with 1 Sr and 5 Ru (Ru–O–Ru 164 to 180°).", "Another structure of this formula, one built by analogy in space group Cmc2_1, lies 1 meV per atom above the crystal, which counts as a tie, and has nearly the same volume.", "The relaxed crystal is itself among the listed phases, one from the Materials Project, and the Materials Project or the COD lists a sample in its space group.", "The magnetic order is undecided, since the lowest states are too close to rank with confidence."]}, "run_times": {"relaxation_and_ground_state": ["r²SCAN single point, 2 runs (24 atoms): 15 s (120 k-points, light settings) and 21 s (36 k-points, spin-polarised) on 4 vCPUs (AMD EPYC).", "r²SCAN single point, 24 runs (spin-polarised): from 12 s (24 atoms, 96 k-points, light settings) to 2.2 min (96 atoms, 30 k-points, light settings) on 16 vCPUs, summing to 15 min.", "r²SCAN relaxation, 4 runs (spin-polarised): from 35 s (24 atoms, 189 k-points, 7 steps) to 2.3 min (24 atoms, 189 k-points, 8 steps) on 16 vCPUs (AMD EPYC), summing to 5.2 min.", "r²SCAN single point (48 atoms, 60 k-points, spin-polarised, light settings): 44 s on 16 vCPUs (AMD EPYC).", "r²SCAN single point with band energies, 2 runs (24 atoms, 320 k-points, spin-polarised): 28 s (bands at 8 k-points) and 56 s (bands at 147 k-points) on 16 vCPUs (AMD EPYC).", "Together these used 6.0 vCPU-hours."]}}